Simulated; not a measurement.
{"formula": "CaPt3Ge2", "space_group": "P6/mmm", "property": "orbital make-up of the electronic states", "method": {"name": "r²SCAN, with Löwdin's projections of the states", "program": "our DFT code", "known_error": "In our tests on 61 crystals, our DFT code and VASP agreed within 0.05 eV on a centre and 1 point on a share nine times in ten, but another choice of orbitals often changes a share by 10 to 60% of itself, and typically moves a centre by 0.1 eV, or by 0.3 for an early metal's d and 0.7 for a metal's p."}, "notes": ["Our DFT code projects the states on free atoms' orbitals, made orthogonal by Löwdin's method, and our own script averages over energy, so counts and shares are approximate.", "A shell's centre is the mean energy of the middle 80% of its filled states, over all its element's atoms, and its marks are the means around their 10% and 90% points. Its count includes its share of the bonds, so a formally empty shell has one too.", "Energies are from the Fermi level, and states are counted down to −12 eV, or −17 for Ge 4s and Ge 4p. A shell may have gaps between its marks, so its centre is a mean and needn't be a level. Weight in a distant band can pull a mark far out, and the centre too.", "Densities of states are of both spins, and are converged to about 5%, except beside narrow peaks and in dips. Those at the Fermi level are averaged over about 0.1 eV, so beside a steep edge they take in its tail.", "The rest of the states lies in shells that aren't named, such as most elements' outer s, or in no orbital, as between the atoms. Most metals' empty p shells aren't projected on, so their neighbours' counts and shares take in part of that weight.", "The empty d shell of Ca is projected on for the shares, and not for the counts.", "The d shell of Ca is wide enough to take in part of the neighbours' states, so its weight at the Fermi level can be too high.", "These states are calculated without spin–orbit coupling, which would split Pt 5d."], "caution": "The crystal's structure or ground state is in some doubt; see the notes after the results.", "structure": {"cell": {"a": 5.658, "c": 3.909}, "sites": [["Ca", "1a", 0, 0, 0], ["Pt", "3g", 0.5, 0, 0.5], ["Ge", "2c", "1/3", "2/3", 0]], "relaxed_in": "r²SCAN", "starting_structure": "a calculated one from the Alexandria database"}, "values": {"filled_shells": {"Pt 5d": {"electrons_per_atom": 9.0, "centre_eV": -4.03, "lower_mark_eV": -6.4, "upper_mark_eV": -2.1}, "Ge 4s": {"electrons_per_atom": 1.5, "centre_eV": -9.85, "lower_mark_eV": -12.0, "upper_mark_eV": -3.0}, "Ge 4p": {"electrons_per_atom": 3.0, "centre_eV": -4.71, "lower_mark_eV": -7.7, "upper_mark_eV": -1.0}}, "states_at_the_fermi_level_per_eV_per_atom": 0.61, "mean_states_per_eV_per_atom_in_ranges_from_the_fermi_level": {"−1.5 to 0 eV": 0.34, "−0.3 to 0 eV": 0.59, "0 to 0.3 eV": 0.51, "0 to 1.5 eV": 0.42}, "shares_at_the_fermi_level_percent": {"Pt 5d": 46, "Ge 4p": 26, "Ca 3d": 9, "Ge 4s": 5, "the rest": 15}, "states_at_the_fermi_level_per_eV_per_atom_of_its_element": {"Ca 3d": 0.31, "Pt 5d": 0.57, "Ge 4s": 0.084, "Ge 4p": 0.48}}, "ground_state": {"method": "r²SCAN", "program": "our DFT code", "energy_above_hull_meV_per_atom": 105, "magnetic_order": "none"}, "notes_on_the_results": {"notes": ["Within 1.5 eV of the Fermi level the density of states, per eV and atom and averaged over about 0.1 eV, is highest (0.63) at −0.05 eV. It stays above half of that from −0.42 to +0.33 eV. Within 1.5 eV of the Fermi level it is lowest (0.18) at −0.65 eV.", "The remaining notes are on the crystal's structure and ground state.", "The crystal lies 105 meV per atom above another structure of this formula, one from Alexandria in space group C2/m."]}, "run_times": {"this_property": ["Our DFT code, r²SCAN single point with density of states, 2 runs (6 atoms, 441 k-points, 3,332-point k-mesh for the density of states): 31 to 35 s each on 4 vCPUs (Intel Xeon).", "Of these, the runs added for the analysis of the shells (methods run: r²SCAN) used 2.3 vCPU-minutes.", "Of these, the runs added for the analysis of the Fermi level (methods run: r²SCAN) used 2.1 vCPU-minutes.", "A calculation may also rest on runs that weren't added for it."]}}